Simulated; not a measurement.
{"formula": "SrNpBr6", "space_group": "R-3", "property": "relaxed structure and formation energy", "method": {"name": "r²SCAN+U (U = 1 eV on Np)", "program": "dft", "known_error": "On 18 oxides and halides of Np and Pu in our tests, each left out of the fit of its elements' energies, it missed measured formation enthalpies by 0.04 eV per atom on average, but, partly against estimated enthalpies, it put some halides 0.05 to 0.27 too low."}, "notes": ["A learned potential took the relaxation's first steps, and DFT finished it. No distortion of lower symmetry was looked for, except any that an order of spins or orbitals brings, so the crystal may be unstable against one.", "The values with spin–orbit coupling rest on a further run, with no atom moved and the spins started along c. All the others leave it out.", "The hull is built from a list of measured and predicted phases of these elements, in the same method. Most of those were relaxed by a learned potential and then loosely by DFT, which in a few left the potential's cell as it was.", "The energies of the metals with a U, and of O₂, F₂ and Cl₂, each have a shift that is fitted to measured formation enthalpies.", "In our tests on halides, partly against estimated enthalpies, the method favoured trivalent Np too much, by up to 0.25 eV per atom, which bears on the energy above the hull.", "Our list of phases has no other structure of this formula, so none was compared.", "The moments on neptunium are the spins alone, without the orbital moment, which opposes the spin and is usually as large or larger. The real moments on neptunium, and their order, may be quite different, or they may vanish.", "Neptunium has no stable isotope, so this crystal is radioactive.", "The formation energy isn't corrected for spin–orbit coupling.", "In our tests on NpO₂ and PuO₂, the gap in r²SCAN+U was 0.9 to 1.4 eV too narrow (against the measured gaps in McCleskey et al., J. Appl. Phys. 113, 013515, 2013).", "r²SCAN+U can choose the wrong magnetic order, or give one to a crystal that really has none."], "caution": "Some of these results are doubtful; see the notes after them.", "values": {"formation_energy_eV_per_atom": -1.905, "energy_above_hull_meV_per_atom": 0, "band_gap_eV": 1.9, "gap_is_direct": false, "least_direct_gap_eV": 2.02, "density_g_per_cm3": 4.56, "volume_Å3_per_atom": 36.58, "magnetic_order": "ferromagnetic", "kind_of_order_is_decided_in_this_method": false, "net_moment_μB_per_formula_unit": 3.0, "band_gap_with_spin_orbit_eV": 1.86, "dimensions_of_bonding": 3, "is_polar": false, "nearest_neighbours_Å": {"Np–Br": 2.77, "Sr–Br": 3.07}, "neighbours": {"Sr": "6 Br at 3.07 Å [SrBr₆ octahedron]", "Np": "6 Br at 2.77 Å [NpBr₆ octahedron]", "Br": "1 Np at 2.77 Å and 1 Sr at 3.07 Å"}, "lowest_mixture_of_other_formulas": [{"formula": "NpBr4", "space_group": "C2/m", "share_of_atoms": 0.625, "formation_energy_eV_per_atom": -1.583, "structure_is_by_analogy": true}, {"formula": "SrBr2", "space_group": "P4/n", "share_of_atoms": 0.375, "formation_energy_eV_per_atom": -2.42, "structure_is_from": "the Materials Project"}], "energy_above_that_mixture_meV_per_atom": -9}, "structure": {"cell": {"a": 7.127, "c": 19.957}, "sites": [["Sr", "3a", 0, 0, 0], ["Np", "3b", 0, 0, 0.5], ["Br", "18f", 0.0195, 0.3282, 0.4202]], "relaxed_in": "r²SCAN+U (U = 1 eV on Np)", "before_relaxation": {"source": "a calculated one from the Alexandria database", "space_group": "R-3", "cell": {"a": 7.261, "c": 20.091}, "sites": [["Sr", "3a", 0, 0, 0], ["Np", "3b", 0, 0, 0.5], ["Br", "18f", 0.0107, 0.3186, 0.4204]]}}, "notes_on_the_results": {"notes": ["Another state ties with parallel spins, which are shown by convention.", "Through its 6 Br, Sr shares corners with 6 Np. Through its 6 Br, Np shares corners with 6 Sr.", "The formation energy is relative to fcc Sr (ferromagnetic in r²SCAN, unlike the real metal; the moments lower that metal by about 8 meV per Sr atom), Np's fitted energy and solid Br₂.", "The magnetic order is undecided, since the lowest states are too close to rank with confidence. The spins lie 7.1 Å or more apart and hardly couple, so they would be paramagnetic at all but the lowest temperatures.", "The gap depends on the order: in r²SCAN+U and on the same k-points, another state, with opposed spins and no net moment, has a gap that is 0.09 eV wider.", "Occupations of the f shells' natural orbitals, out of 1 for each spin, with U = 1 eV on Np: Np, majority 1.00 × 3, 0.16 × 3, 0.00 and minority 0.09 × 3, 0.03 × 2, 0.02, 0.00. These 5f orbitals are found without spin–orbit coupling, which would mix them, so the real states are combinations of them.", "The electrons with a U may settle in several states, and this is the lowest that a search found in this cell.", "The band gap is indirect, from Γ to the zone-boundary point k = (0, 0, 1.5). Both edges of the gap belong to the majority spin. The least direct gap within one spin lies at a point near k = (0.28, 0, 0.44). Here k is in the reciprocal axes of the conventional cell."]}, "run_times": {"relaxation_and_ground_state": ["The learned potential PET-OMat, first guess at the structure, which DFT may not use (8 atoms): 12 s on 4 vCPUs (AMD EPYC).", "r²SCAN+U single point, 8 runs: from 15 s (8 atoms, 25 k-points, spin-polarised, light settings) to 63 s (8 atoms, 50 k-points, spin-polarised) on 4 vCPUs (Intel Xeon), summing to 3.8 min.", "r²SCAN+U single point, 2 runs (16 atoms, 16 k-points, spin-polarised, light settings): 12 to 17 s each on 16 vCPUs (Intel Xeon).", "r²SCAN+U search for the lowest filling of the orbitals, 2 runs (8 atoms, 2×2×2 k-mesh, spin-polarised, light settings): 22 s each on 4 vCPUs (Intel Xeon).", "r²SCAN+U relaxation, 4 runs (spin-polarised): from 50 s (8 atoms, 50 k-points, 7 steps) to 2.6 min (16 atoms, 100 k-points, 2 steps) on 16 vCPUs (Intel Xeon), summing to 5.5 min.", "r²SCAN+U single point with band energies, 2 runs (8 atoms, 200 k-points, spin-polarised): 24 s (bands at 21 k-points) and 46 s (bands at 41 k-points) on 16 vCPUs (Intel Xeon).", "r²SCAN+U single point with band energies (8 atoms, 25 k-points, bands at 15 k-points, spin-polarised): 32 s on 4 vCPUs (Intel Xeon).", "r²SCAN+U+SOC single point with band energies (8 atoms, 25 k-points, bands at 15 k-points): 71 s on 16 vCPUs (Intel Xeon).", "Together these used 2.6 vCPU-hours."]}}